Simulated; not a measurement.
{"formula": "Rb3BaMg2F9", "space_group": "P-3m1", "property": "electric field gradients and quadrupole couplings", "method": {"name": "r²SCAN", "program": "dft", "known_error": "In our tests on 74 crystals, 83 quadrupole couplings of various elements lay typically 10% from the measured ones, and within 25% four times in five, though small ones can be far off."}, "notes": ["The gradients are for atoms at rest. Vzz is the tensor's principal value of largest size. A coupling is the size of eQVzz/h, for the isotope's tabulated quadrupole moment Q (Stone, IAEA, INDC(NDS)-0833, 2021). A site's number counts its element's sites in the structure's order.", "The remaining notes are on the crystal's structure and ground state.", "The gap of a halide in r²SCAN is typically 25 to 35% too narrow, by our tests."], "values": {"sites": {"Rb1": {"Vzz_1e21_V_per_m2": 0.25, "asymmetry": 0.0, "isotope": "87Rb", "quadrupole_coupling_size_MHz": 0.823, "highest_NQR_line_MHz": 0.411}, "Rb2": {"Vzz_1e21_V_per_m2": 3.48, "asymmetry": 0.0, "isotope": "87Rb", "quadrupole_coupling_size_MHz": 11.2, "highest_NQR_line_MHz": 5.62}, "Ba": {"Vzz_1e21_V_per_m2": -20.8, "asymmetry": 0.0, "isotope": "137Ba", "quadrupole_coupling_size_MHz": 119, "highest_NQR_line_MHz": 59.3}, "Mg": {"Vzz_1e21_V_per_m2": 0.169, "asymmetry": 0.0, "Vzz_axis": "along c", "isotope": "25Mg", "quadrupole_coupling_size_MHz": 0.815, "highest_NQR_line_MHz": 0.244}, "F1": {"Vzz_1e21_V_per_m2": 5.21, "asymmetry": 0.07}, "F2": {"Vzz_1e21_V_per_m2": 1.86, "asymmetry": 0.39}}}, "structure": {"cell": {"a": 5.989, "c": 8.016}, "sites": [["Rb", "1a", 0, 0, 0], ["Rb", "2d", "1/3", "2/3", 0.2843], ["Ba", "1b", 0, 0, 0.5], ["Mg", "2d", "1/3", "2/3", 0.8561], ["F", "3e", 0.5, 0, 0], ["F", "6i", 0.1793, 0.8207, 0.7131]], "relaxed_in": "r²SCAN", "starting_structure": "a calculated one from the Alexandria database"}, "ground_state": {"method": "r²SCAN", "program": "dft", "energy_above_hull_meV_per_atom": 60, "magnetic_order": "none"}, "run_times": {"this_property": ["r²SCAN single point with electric field gradients (15 atoms, 240 k-points): 18 s on 4 vCPUs (Intel Xeon)."]}}